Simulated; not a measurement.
{"property": "binding of a point defect to a dislocation", "host": "Ge", "host_structure": "diamond-cubic", "dislocation": "90° Shockley partial", "burgers_vector": "1/6⟨112⟩, 2.32 Å long", "line": "⟨110⟩", "glide_plane": "{111}", "form": "glide set, with the single-period reconstruction, which in r²SCAN lies 0.05 eV/Å above the lowest form found", "defect": "interstitial Cu", "series": ["Interstitials at the 90° Shockley partial (single period) in Ge, by defect", "Interstitial Cu at the dislocations of Ge, by dislocation", "Interstitial Cu at the 90° Shockley partial (single period) in diamond-cubic elements, by host"], "definition": "The defect's energy in the perfect crystal less that at its best place found at the core, each over the same cell without it, so that a positive value means attraction. The defect is defined by the atoms added and removed, and may take any shape. The main value has the Fermi level at the middle of each method's own gap, and on each side the charge that HSE06 makes stable there, among those found. The cores' own bands keep their filling.", "cell": "A periodic cell of 576 atoms, 16.1 Å long along the line, has two straight dislocations of opposite sign, joined by a ribbon of intrinsic stacking fault. Each lies 20 Å from the nearest other, and the cell was strained to cancel its mean stress, except along the line. One dislocation takes the defect.", "method": "Plane-wave PAW DFT in our DFT code, at 0 K, with no vibrations or spin–orbit coupling. Every run has a cutoff of 330 eV (the middle of its fade, and below the program's default for many elements), with our DFT code's larger frozen core for Ge, and Gaussian smearing of 0.01 eV. r²SCAN relaxed the structures, at its own lattice. The values in HSE06 and a dielectric-dependent r²SCAN hybrid (5.6% exact exchange, which is 1/ε∞ in r²SCAN) are single points on those. Each supercell's energy follows our DFT code's search for lower electronic states, magnetic ones included. The reference is a perfect supercell of 576 atoms with the same length along the line. Forces are under 0.02 eV/Å, at the k-point (¼, ¼, ¼). Charged cells have Kumagai and Oba's correction, with r²SCAN's static permittivity (a mean of 17.7), and the two cells are aligned by the potential at the atoms farthest from the cores. A charge counts only where our own test finds its carriers bound to the defect, and not spread through the cell or along a core. A carrier that only a hybrid's own relaxation would trap is missed.", "search": "At the core the learned potential PET-MAD made 96 relaxations, from unlike hollows and other places and from random leaps. At each charge of the main search another learned potential relaxed 76 starts. In 128 more in all, the interstitial had changed places with a near atom. DFT relaxed 21 structures: the lowest of those, and at other charges its own lowest. The perfect crystal was searched likewise, with 10 in DFT.", "known_errors": "This kind of calculation missed its small check against measurements. In Si, r²SCAN binds neutral O 44% and neutral B 90% more strongly than measured, and neutral Au 53% more weakly, though measurements average over sites. A weaker check of sites, mostly against images of nitride alloys, passed with 9 of 10: in eight cases in GaN, AlN and diamond (four from one experiment) r²SCAN puts the solute on the observed side of the core, as its size alone would, and in GaN it picks the dislocation that gathers more Al, but not the one that gathers more Mg. Binding energies in other hosts, and the charge levels, are unchecked. In 15 repeats, a cell with 1.8 times the atoms changed r²SCAN's binding by 0.025 eV (3%) on average, and by up to 0.08 eV (20%) for a charged dopant in GaAs. In 5, a longer line changed it by 0.016 eV (1%) on average. In 29 random cases, two searches from different seeds, one twice as wide and neither with exchanges of atoms, gave main values within 0.05 eV in 25. For a vacancy and an interstitial in SiC they differed by 0.6 and 0.7 eV (19 and 66%). In 6 cases the energy at some charge differed by over 0.1 eV, so the other charges and the levels are less sure. On 67 bindings in 14 semiconductors, r²SCAN in VASP differed by 0.024 eV (2%) on average, and at most by 0.18 eV (43%), for Cu in InP. That leaves out five in which VASP ended in another spin state, and those in which it gave no value. In 58 tests of r²SCAN, PBEsol and RPBE on small cells, these settings gave forces within 0.5% of those at 600 eV with the default cores.", "doubts": ["Some of these results are doubtful; see the notes after them."], "charge": {"at_the_core": -1, "in_the_perfect_crystal": 1}, "binding_energy_eV": {"r²SCAN": 0.81, "HSE06": 0.66, "dielectric-dependent r²SCAN hybrid": 0.78}, "agreement": "All find attraction. They span 0.15 eV, or 20% of their mean size.", "by_charge": {"+3": {"r²SCAN at the core": "leaves holes in a band", "r²SCAN in the perfect crystal": "leaves holes in a band"}, "+1": {"r²SCAN at the core": "7 Ge at 2.47–2.81 Å, 0.0 μB", "r²SCAN in the perfect crystal": "6 Ge at 2.45 Å, 0.0 μB", "binding_eV": {"r²SCAN": 0.48, "HSE06": 0.49}}, "0": {"r²SCAN at the core": "7 Ge at 2.48–2.76 Å, 1.0 μB", "r²SCAN in the perfect crystal": "leaves electrons in a band"}, "−1": {"r²SCAN at the core": "4 Ge at 2.28–2.38 Å, 0.0 μB", "r²SCAN in the perfect crystal": "5 Ge at 2.22–2.53 Å, 0.0 μB, and metastable, as freeing carriers to a band gains 0.69 eV"}, "−3": {"r²SCAN at the core": "leaves electrons in a band", "r²SCAN in the perfect crystal": "not calculated"}}, "charge_levels": {"about": "Transitions between the charges that count, in eV above the perfect crystal's valence edge, so with no shallow, hydrogen-like ones. HSE06 has only the charges that r²SCAN makes stable, or nearly so, in or near its gap, at the core or in the crystal. The core's are given only within the window in which the clean core stays neutral, as judged by the clean array's bands and by opening a bond to trap two carriers.", "r²SCAN": {"crystal's_gap": 0.34, "in_the_perfect_crystal": "none found", "window": [0.02, 0.25], "at_the_core": "none found", "binding_eV_with_the_Fermi_level_at_the_window's_ends": [0.5, 0.96]}, "HSE06": {"crystal's_gap": 0.77, "in_the_perfect_crystal": "none found", "window": [0.04, 0.61], "at_the_core": {"+1/0": 0.27, "0/−1": 0.33}, "binding_eV_with_the_Fermi_level_at_the_window's_ends": [0.49, 1.11]}}, "by_place": {"about": "r²SCAN's binding at each unlike place that it relaxed, with the charge +1 there and in the perfect crystal.", "columns": ["x from the core's middle (Å)", "y", "the clean site's volume (% over the crystal's)", "nearest atoms", "binding (eV)"], "rows": [[0.2, 0.9, 2.7, "7 Ge at 2.47–2.81 Å", 0.48], [0.0, -0.3, -0.2, "6 Ge at 2.47–2.94 Å", 0.46], [1.7, 1.4, 3.3, "6 Ge at 2.35–2.80 Å", 0.45], [3.7, 1.2, 2.0, "6 Ge at 2.44–2.80 Å", 0.38], [0.0, 1.2, 2.7, "5 Ge at 2.40–2.53 Å", 0.32], [-1.0, 4.7, 4.6, "6 Ge at 2.45–2.52 Å", 0.15]]}, "structures_in_r²SCAN": {"about": "Of the main states. Atoms are given in Å from the guest, with z along the line, and at the core y normal to {111}. The crystal's nearest neighbours are 2.46 Å apart. An interstitial's clean site is the six nearest atoms of the clean cell. A Löwdin charge depends on its basis, and suits only a comparison of the two places.", "clean_core": {"period_ang": 4.02, "in_8.03_ang_of_line": {"rings_of_3_4_5_or_7_atoms": {"5": 2, "7": 6}, "atoms_without_their_four_usual_neighbours": {}}, "shortest_and_longest_bonds_ang": {"Ge–Ge": [2.4, 2.56]}, "least_and_greatest_bond_angle_deg": [96, 134]}, "at_the_core": {"ang_from_the_core's_middle": 0.9, "side": "level with its middle", "clean_site's_Voronoi_volume_percent_over_the_crystal's": 1.3, "electron's_potential_energy_at_the_clean_site_over_the_far_atoms'_eV": 0.0, "nearest_atoms": "4 Ge at 2.28–2.38 Å", "host_atoms_that_moved_over_0.3_bonds": 1, "Lowdin_charge_e": 0.78, "moment_added_to_the_cell_muB": 0.0, "charge_correction_eV": 0.04, "atoms": ["Cu 0.00 0.00 0.00", "Ge 1.98 0.71 -0.89", "Ge 0.23 -0.36 2.26", "Ge -2.21 -0.46 -0.45", "Ge 0.18 -0.47 -2.32", "Ge 1.20 3.01 -0.35", "Ge 0.87 -2.73 1.85", "Ge -3.23 0.48 1.54", "Ge 0.92 -2.82 -2.25", "Ge -2.41 -2.87 -0.35", "Ge -2.01 -0.50 3.39", "Ge -0.14 3.59 1.72", "Ge -3.07 0.49 -2.52", "Ge 2.01 -3.52 -0.19", "Ge 4.13 -0.26 -0.25", "Ge -2.64 2.90 1.65", "Ge 1.83 0.65 -3.81", "Ge -1.32 -3.73 1.66", "Ge -0.16 3.76 -2.30", "Ge 1.47 0.51 4.14"]}, "in_the_perfect_crystal": {"nearest_atoms": "6 Ge at 2.45 Å", "host_atoms_that_moved_over_0.3_bonds": 0, "Lowdin_charge_e": 0.83, "moment_added_to_the_cell_muB": 0.0, "charge_correction_eV": 0.04, "atoms": ["Cu 0.00 0.00 0.00", "Ge 0.00 -1.28 2.09", "Ge 0.00 -1.28 -2.09", "Ge -1.21 2.13 0.00", "Ge 0.01 1.28 -2.09", "Ge 0.01 1.28 2.09", "Ge 1.22 -2.13 0.00", "Ge -3.47 -1.23 0.00", "Ge 3.47 1.23 0.00", "Ge -2.33 -2.06 -2.02", "Ge -3.50 1.24 0.00", "Ge -2.33 -2.06 2.02", "Ge 2.34 2.07 -2.02", "Ge 3.51 -1.23 0.00", "Ge 2.34 2.07 2.02"]}}, "notes_on_the_results": {"doubts": ["With the guest taken out again, the dislocation relaxed up to 0.39 eV below the clean cell in r²SCAN. In every method such a fall is taken off the binding of each state whose core has changed in that way, which the main one's hasn't. A state that is only about halfway there is unsure by the whole fall, and a level includes any difference between its two charges' falls.", "Our DFT code warned of gap_may_close in HSE06 and the dielectric-dependent r²SCAN hybrid."]}, "run_times": ["r²SCAN relaxation of the host alone in the dipole's cell, with a search for lower electronic states, in our DFT code (576 atoms): 386 s on 32 vCPUs (AMD EPYC).", "a search of a defect's sites and shapes, with the learned potential PET-MAD, 2 runs (576 atoms): 258 to 298 s each on 16 vCPUs (AMD EPYC, Intel Xeon).", "r²SCAN relaxation of the defect in the dipole's cell, with a search for lower electronic states, in our DFT code, 21 runs (577 atoms): 37 to 93 s each on one H100.", "relaxations with a learned potential, and not DFT, 12 runs (577 atoms): 8 to 21 s each on one shared H100.", "r²SCAN relaxation of the host after the guest has left, in the dipole's cell, with a search for lower electronic states, in our DFT code, 4 runs (576 atoms): 28 to 36 s each on one H100.", "HSE06 single point of the defect in the dipole's cell, with a search for lower electronic states, in our DFT code, 3 runs (577 atoms): 63 to 65 s each on one H100.", "HSE06 single point of the host alone in the dipole's cell, with a search for lower electronic states, in our DFT code (576 atoms): 48 s on one H200.", "r²SCAN relaxation of carriers that the clean core traps, in the dipole's cell, with a search for lower electronic states, in our DFT code, 2 runs (576 atoms): 402 to 1,248 s each on 32 vCPUs (AMD EPYC).", "dielectric-dependent r²SCAN hybrid single point of the defect in the dipole's cell, with a search for lower electronic states, in our DFT code (577 atoms): 74 s on one H100.", "dielectric-dependent r²SCAN hybrid single point of the host alone in the dipole's cell, with a search for lower electronic states, in our DFT code (576 atoms): 57 s on one H200.", "r²SCAN relaxation of the host alone in the perfect supercell, with a search for lower electronic states, in our DFT code (576 atoms): 359 s on 32 vCPUs (AMD EPYC).", "r²SCAN relaxation of the defect in the perfect supercell, with a search for lower electronic states, in our DFT code, 9 runs (577 atoms): 491 to 2,089 s each on 32 vCPUs (AMD EPYC).", "r²SCAN relaxation of the defect in the perfect supercell, with a search for lower electronic states, in our DFT code (577 atoms): 47 s on one H100.", "HSE06 single point of the defect in the perfect supercell, with a search for lower electronic states, in our DFT code, 2 runs (577 atoms): 55 to 58 s each on one H200.", "HSE06 single point of the host alone in the perfect supercell, with a search for lower electronic states, in our DFT code (576 atoms): 46 s on one H200.", "dielectric-dependent r²SCAN hybrid single point of the defect in the perfect supercell, with a search for lower electronic states, in our DFT code (577 atoms): 64 s on one H200.", "dielectric-dependent r²SCAN hybrid single point of the host alone in the perfect supercell, with a search for lower electronic states, in our DFT code (576 atoms): 62 s on one H200."]}